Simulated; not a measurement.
{"formula": "HfRhAuZn", "space_group": "I-4m2", "property": "optical response and colour of a metal", "method": {"name": "r²SCAN", "program": "dft", "known_error": "In our tests on 21 metals, its reflectance near 633 nm missed the measured one by 4 percentage points in the median, but by 19 to 28 in copper, TiN and AuAl₂, and in an earlier test by 38 in VN."}, "notes": ["The spectrum is that of independent particles, without local fields or spin–orbit coupling. The free electrons' damping isn't calculated, but taken as 0.1 eV. The transitions between bands are smeared by 0.1 eV, and their lifetimes, which would smooth peaks and dips, are left out.", "A reflectance is a flat surface's at normal incidence, and the colour is that of its mirror reflection in daylight. They and ε are means over polarisations. The film is free-standing and has that mean ε, and the sunlight is AM1.5G. The sphere is far smaller than the wavelength, and a value for a range is a mean over photon energy. The dip is the lowest clear local minimum from 390 to 750 nm, and its place is only rough.", "r²SCAN puts the filled d bands of Au too high, so any transitions from them begin too low, in a true metal by some tenths of an eV.", "The lowest plasmon is taken as the first energy at which ε₁ rises through zero with an ε₂ under 2, or under 5 if that zero is sharp. The strongest peak of energy loss can lie far higher. Over 8 eV ε₁ often grazes zero, so the plasmon can be many eV wide, and another zero could have counted. Its energy hasn't been tested against measurement."], "values": {"unscreened_plasma_energy_of_free_electrons_eV": 1.99, "polarisation_of_plasmon_and_onset": "none, as they are those of the mean ε", "lowest_plasmon_eV": 13.5, "interband_onset_eV": null, "reflectance_percent": {"450 nm": 47, "550 nm": 56, "633 nm": 55, "650 nm": 55}, "permittivity_at_633_nm": {"ε1": 6.8, "ε2": 27}, "dip_in_reflectance": {"wavelength_nm": 420, "reflectance_percent": 46}, "interband_ε2": {"0.5 eV": 53, "0.75 eV": 36, "1 eV": 31, "1.25 eV": 30, "1.5 eV": 28, "2 eV": 26, "3 eV": 17, "5 eV": 12}, "colour_CIELAB": {"L*": 79, "a*": -3, "b*": 7, "C*": 8}, "sunlight_absorbed_by_an_opaque_piece_percent": 45, "daylight_through_a_10_nm_film_percent": 18, "width_of_hyperbolic_range_eV": 0.0, "absorption_of_a_small_sphere_in_water_um2_per_um3": {"400 to 700 nm": 12, "700 to 1350 nm": 3.8}, "mean_interband_ε2_from_800_to_2500_nm": 34}, "structure": {"cell": {"a": 4.053, "c": 7.811}, "sites": [["Hf", "2a", 0, 0, 0], ["Rh", "2c", 0, 0.5, 0.25], ["Au", "2d", 0, 0.5, 0.75], ["Zn", "2b", 0, 0, 0.5]], "relaxed_in": "r²SCAN", "starting_structure": "a calculated one from the Alexandria database"}, "ground_state": {"method": "r²SCAN", "program": "dft", "energy_above_hull_meV_per_atom": 75, "magnetic_order": "none"}, "notes_on_the_results": {"notes": ["The mean ε₁ first rises through zero at 0.19 eV, but with an ε₂ of 128 that is too damped to count as a plasmon. The lowest zero that is sharp, or has little loss, is the plasmon at 13.50 eV.", "The mean ε₂ of the transitions between bands is already over 1 at 0.3 eV, the lowest energy that is looked at, so no onset is given. A clear window, in which it stays under 1 just above the plasmon, is looked for only where the plasmon lies under 5 eV.", "At 633 nm, depending on the polarisation, it reflects 54% across c and 58% along c, a contrast of 4 points.", "The absorption of a small sphere of it in water has no strong, clear peak between 0.5 and 5 eV, but rises to 46 μm² per μm³ by 5 eV. The sphere's plasmon needs ε₁ near −3.5 and a small ε₂.", "From 4.32 eV to 4.85 eV, ε₁ is negative for one polarisation and positive for another, and that is the widest of several such stretches. But to count as hyperbolic it has to be larger in size than ε₂ in both, and no such range is 0.05 eV wide. Within that stretch it comes nearest at 4.45 eV, where ε is 0.79 + 10i across c and −0.83 + 11i along c.", "The remaining notes are on the crystal's structure and ground state.", "Spin–orbit coupling takes the ground state's density of states at the Fermi level from 0.12 to 0.07 per eV per atom."]}, "run_times": {"this_property": ["r²SCAN single point with independent-particle optics (4 atoms, 972 k-points, 486-point k-mesh for the optics, 68 bands, k·p interpolation between the k-points): 43 s on 4 vCPUs (Intel Xeon)."]}}